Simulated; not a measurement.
{"formula": "Cu2HgGeSeS3", "space_group": "Cm", "property": "electronic permittivity and Born charges", "method": {"name": "HSE06 perturbation theory, with the ions held, on the structure from r²SCAN", "program": "dft", "known_error": "In our tests of HSE06 on 19 crystals without moments, the electronic permittivity was typically 2% from the measured one, and at worst 35% too low."}, "notes": ["The structure's stability wasn't tested in HSE06.", "The values leave out spin–orbit coupling.", "The remaining notes are on the crystal's structure and ground state.", "r²SCAN puts Cu's and Ag's filled d levels too high, so such a compound's gap is typically 0.6 to 1.1 eV too narrow, and can close."], "caution": "Some of these results are doubtful; see the notes after them.", "values": {"electronic_permittivity": null, "refractive_index": null, "principal_refractive_indices": null, "birefringence": null, "reflectance_below_the_gap": null, "electronic_polarisability_Å3_per_formula_unit": null, "electronic_permittivity_tensor": null, "born_charges_e": null}, "structure": {"cell": {"a": 7.894, "b": 7.877, "c": 6.596, "beta": 126.21}, "sites": [["Cu", "4b", 0, 0.2351, 0], ["Hg", "2a", 0.4911, 0, 0.4839], ["Ge", "2a", 0.9815, 0, 0.4806], ["Se", "2a", 0.3548, 0, 0.7649], ["S", "2a", 0.8938, 0, 0.7505], ["S", "4b", 0.3546, 0.2751, 0.2156]], "relaxed_in": "r²SCAN", "starting_structure": "a calculated one from the Open Quantum Materials Database"}, "ground_state": {"method": "r²SCAN", "program": "dft", "energy_above_hull_meV_per_atom": 24, "magnetic_order": "none"}, "notes_on_the_results": {"notes": ["The numbers that follow are only as calculated, and are too unsure to count as results. The response to a field didn't converge with the k-points of our usual mesh, and no finer one was run.", "Electronic permittivity ε∞, with the ions held: 7.67 along b, and from 7.83 to 7.90 in the plane of a and c, with a mean of 7.80. Well below the gap and above the vibrations, the mean gives a refractive index of 2.793, and the birefringence is 0.042.", "Born charges in e, as means over directions: Cu +0.89, Hg +2.74 (principal values +2.18, +3.00 and +3.04), Ge +2.89, Se −1.61 (principal values −2.37, −1.47 and −0.99), S1 −1.90 (principal values −2.89, −1.70 and −1.11), S2 −1.95 (principal values −2.87, −1.74 and −1.23).", "Where the gap without exact exchange is narrow or closed, as it is here, HSE06's electronic permittivity can be far off."]}, "run_times": {"this_property": ["HSE06 single point (8 atoms, 60 k-points): 28 s on 16 vCPUs (AMD EPYC).", "HSE06 DFPT permittivity and Born charges with their ground state (8 atoms, 60 k-points): 17 min on 16 vCPUs (AMD EPYC).", "Together these used 4.7 vCPU-hours."]}}